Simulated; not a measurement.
{"series": "IrCl(CO)* → IrCl* + CO* on IrSi(011)", "what_changes": "the layer that covers the face", "about": "These values are gathered from the members' own records, and the series may have further members that aren't given here. A pair of members is compared in the methods that have both. The methods disagree on it if two put it in opposite orders, each by more than any stated margin, and it's otherwise too close to tell if one is within that margin. Signs are counted likewise. A percentage is null where the mean size is within the margin. Agreement between methods doesn't show that they're right.", "quantities": [{"quantity": "the top above the reactants, in eV", "methods_and_checks": ["Plane-wave PAW DFT. rev-vdW-DF2 made the structures and vibrations, from starts that learned potentials proposed, and r²SCAN+rVV10, optB88-vdW and RPBE are single points on those structures. optB88-vdW is close kin to rev-vdW-DF2, so their agreement shows little. RPBE has no dispersion, so it binds large fragments too weakly, to the slab and to each other. A star marks what is adsorbed. Energies are electronic, with no zero-point energy unless they say so. PET-MAD ran with D3 dispersion. A covered cell keeps its whole layer, and no barrier to getting through that is counted. Against 15 barriers of small molecules on Ru, Rh, Ir and NiAl, derived from measurements (three are those of functionals that match molecular beams, one of them RPBE), the mean absolute error was 0.41 eV (46% of the mean size) in rev-vdW-DF2, 0.50 (55%) in r²SCAN+rVV10, 0.35 (39%) in optB88-vdW and 0.16 (18%) in RPBE. On average rev-vdW-DF2 put the 7 from the gas 0.56 eV (77%) too low, the 5 splittings on the surface 0.29 eV (31%) too low and the 3 recombinations 0.28 eV (22%) too high. In rev-vdW-DF2, 29 differences between them of over 0.2 eV (0.87 on average) were 58% off, and 86% had the right sign. So rev-vdW-DF2 missed our pass mark (0.2 eV and 25%, with differences under 50% off and 85% right in sign). RPBE met it. Trends between faces are barely tested. No measured case had a halogen, a precursor or a large ligand, or was on Mo or a silicide. That check is of clean faces. Among spectators only two values were checked, water's binding among O on Ru and CO's barrier to burning among O on Rh (with 0.44 of a layer, against the measured 0.5), and the mean absolute error was 0.18 eV (20% of the mean size) in rev-vdW-DF2, 0.33 (37%) in r²SCAN+rVV10, 0.18 (21%) in optB88-vdW and 0.27 (30%) in RPBE. These are too few for a pass."], "members": [{"member": "none", "rev-vdW-DF2": 1.1, "r²SCAN+rVV10": 1.13, "optB88-vdW": 1.07, "RPBE": 0.84}, {"member": "Cl*, 4 in the cell, or 2.5 a nm²", "note": "Its own record lists doubts.", "rev-vdW-DF2": 1.13, "r²SCAN+rVV10": 1.15, "optB88-vdW": 1.13, "RPBE": 0.85}], "agreement": {"margin": 0.05, "all methods but RPBE": {"on_each_member's_sign": {"agree": 2, "disagree": 0}, "on_each_pair's_order": {"agree": 0, "disagree": 0, "too_close_to_tell": 1}}, "all methods": {"on_each_member's_sign": {"agree": 2, "disagree": 0}, "on_each_pair's_order": {"agree": 0, "disagree": 0, "too_close_to_tell": 1}}, "r²SCAN+rVV10 against rev-vdW-DF2": {"on_each_member's_sign": {"agree": 2, "disagree": 0}, "on_each_pair's_order": {"agree": 0, "disagree": 0, "too_close_to_tell": 1}, "mean_difference": 0.025, "mean_absolute_difference_as_percent_of_the_mean_size": 2.2, "mean_absolute_difference_in_changes_between_members_as_percent_of_their_mean_size": null}, "optB88-vdW against rev-vdW-DF2": {"on_each_member's_sign": {"agree": 2, "disagree": 0}, "on_each_pair's_order": {"agree": 0, "disagree": 0, "too_close_to_tell": 1}, "mean_difference": -0.015, "mean_absolute_difference_as_percent_of_the_mean_size": 1.3, "mean_absolute_difference_in_changes_between_members_as_percent_of_their_mean_size": null}, "RPBE against rev-vdW-DF2": {"on_each_member's_sign": {"agree": 2, "disagree": 0}, "on_each_pair's_order": {"agree": 0, "disagree": 0, "too_close_to_tell": 1}, "mean_difference": -0.27, "mean_absolute_difference_as_percent_of_the_mean_size": 24.2, "mean_absolute_difference_in_changes_between_members_as_percent_of_their_mean_size": null}}}]}